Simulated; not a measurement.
{"formula": "FeCoPt3", "space_group": "P2_1/m", "property": "plasma frequency and Fermi velocity", "method": {"name": "r²SCAN", "program": "The DFT code and BoltzTraP2 26.3.1", "known_error": "In our tests on 28 metals, its plasma frequencies missed the measured ones by 13% in the median and were mostly too high, most of all in the magnets Fe and FeSn, at 1.7 and 2.6 times the measured."}, "notes": ["BoltzTraP2 interpolated the bands from 2962 irreducible k-points. The sums over the Fermi surface are at 300 K, without spin–orbit coupling. The plasma frequency is Drude's, unscreened. All electrons are taken to have one mean free path λ, which isn't calculated. Correlations that make electrons heavier are left out.", "These are the figures of the magnetic order that is given, and can change much with that order.", "The remaining notes are on the crystal's structure and ground state.", "r²SCAN puts the magnetic metals Cr, Fe and Co too low in energy beside many of their compounds, so one that has been made can seem unstable, most of all where that element is among its competing phases.", "r²SCAN can give a metal moments that are too large, or that the real one lacks, and can choose the wrong order."], "structure": {"cell": {"a": 4.702, "b": 4.388, "c": 7.164, "beta": 108.86}, "sites": [["Fe", "2e", 0.2306, 0.25, 0.2978], ["Co", "2e", 0.6194, 0.25, 0.0966], ["Pt", "2e", 0.0492, 0.25, 0.9059], ["Pt", "2e", 0.4489, 0.25, 0.7117], ["Pt", "2e", 0.8259, 0.25, 0.4873]], "relaxed_in": "r²SCAN", "starting_structure": "a calculated one from the Alexandria database"}, "values": {"plasma_frequency_eV": 4.52, "rms_fermi_velocity_1e5_m_per_s": 5.15, "resistivity_times_mean_free_path_1e-16_ohm_m2": 15.4, "lowest_plasma_frequency_eV": 4.2, "highest_plasma_frequency_eV": 4.72, "resistivity_times_mean_free_path_along_best_axis_1e-16_ohm_m2": 14.2, "resistivity_times_mean_free_path_along_worst_axis_1e-16_ohm_m2": 16.3, "spin_polarisation_of_current_percent": 75}, "ground_state": {"method": "r²SCAN", "program": "dft", "energy_above_hull_meV_per_atom": 53, "magnetic_order": "ferromagnetic"}, "notes_on_the_results": {"notes": ["The plasma frequency is 4.72 eV along b, 4.61 at 19° from the normal to the ab plane and 4.20 at 19° from a, with a root mean square of 4.52.", "The resistivity times λ is 14.2 × 10⁻¹⁶ Ω m² along b, 15.9 at 8° from the normal to the ab plane and 16.3 at 8° from a, with a harmonic mean of 15.4.", "The mean plasma frequency is 4.22 eV for the majority spin and 1.60 eV for the minority spin, which add in squares. In these sums the two spins have 0.17 and 0.25 states per eV and atom, with root-mean-square velocities of 7.61 and 2.36 × 10⁵ m/s. With one relaxation time, the current's spin polarisation is 75%, in favour of the majority spin."]}, "run_times": {"this_property": ["r²SCAN single point with band energies, 17 runs (10 atoms, 640 k-points, spin-polarised): from 24 s (bands at 144 k-points) to 2.5 min (bands at 371 k-points) on 16 vCPUs, summing to 16 min.", "BoltzTraP2, band interpolation and Boltzmann transport, 4 runs (10 atoms): from 18 s (11 bands, 144 irreducible k-points) to 61 s (14 bands, 2,962 irreducible k-points) on 4 vCPUs (AMD EPYC), summing to 2.1 min.", "Together these used 4.5 vCPU-hours."]}}